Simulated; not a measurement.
{"formula": "RbAg(HF2)2", "space_group": "I222", "property": "effective masses", "method": {"name": "r²SCAN without spin–orbit coupling or phonons, as the bare bands' conductivity masses, averaged over each edge's carriers at 300 K", "program": "The DFT code and BoltzTraP2 26.3.1", "known_error": "We have no test on bands as narrow as its holes', whose masses depend strongly on the functional, and whose real carriers often hop as small polarons, while in our tests the electrons' masses of 12 semiconductors were 8% off HSE06's."}, "notes": ["A carrier's mass is the harmonic mean over directions.", "The distance to the next band is the least at one k-point, among the states within 0.1 eV of the edge.", "A density-of-states mass gives the effective density of states at 300 K, and can lie under the conductivity mass where a band isn't parabolic.", "Coordinates of k are in the reciprocal axes of the conventional cell.", "The remaining notes are on the crystal's structure and ground state.", "r²SCAN puts Cu's and Ag's filled d levels too high, so such a compound's gap is typically 1 to 2 eV too narrow, and can close."], "values": {"electron_mass_mₑ": 0.61, "electron_masses_by_direction_mₑ": {"along a": 0.57, "along c": 0.59, "along b": 0.67}, "electron_density_of_states_mass_mₑ": 0.6, "effective_density_of_conduction_states_at_300_K_per_cm3": 1.2e+19, "conduction_bottom_at": "Γ", "distance_to_the_next_conduction_band_eV": 4.83, "hole_mass_mₑ": 14, "hole_masses_by_direction_mₑ": {"along a": 10, "along c": 13, "along b": 21}, "hole_density_of_states_mass_mₑ": 11, "effective_density_of_valence_states_at_300_K_per_cm3": 8.8e+20, "valence_top_at": "zone-boundary point k = (0, 0, 1)", "distance_to_the_next_valence_band_eV": 0.62}, "structure": {"cell": {"a": 5.273, "b": 6.033, "c": 7.045}, "sites": [["Rb", "2a", 0, 0, 0], ["Ag", "2c", 0, 0, 0.5], ["H", "4j", 0, 0.5, 0.2008], ["F", "8k", 0.1665, 0.38, 0.7977]], "relaxed_in": "r²SCAN", "starting_structure": "a calculated one from the Alexandria database"}, "ground_state": {"method": "r²SCAN", "program": "dft", "energy_above_hull_meV_per_atom": 36, "magnetic_order": "none"}, "run_times": {"this_property": ["r²SCAN single point with band energies, 3 runs (8 atoms, 96 k-points): from 13 s (bands at 89 k-points) to 14 s (bands at 79 k-points) on 4 vCPUs (Intel Xeon), summing to 41 s.", "r²SCAN single point with band energies, 2 runs (8 atoms, 96 k-points, bands at 320 k-points): 6 to 10 s each on 16 vCPUs.", "BoltzTraP2, band interpolation and Boltzmann transport (8 atoms, 2 bands, 217 irreducible k-points): 8 s on 4 vCPUs (Intel Xeon).", "Together these used 7.5 vCPU-minutes."]}}